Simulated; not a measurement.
{"formula": "Y2Ga3", "space_group": "Fdd2", "property": "electric field gradients and quadrupole couplings", "method": {"name": "r²SCAN", "program": "dft", "known_error": "In our tests on 74 crystals, 83 quadrupole couplings of various elements lay typically 10% from the measured ones, and within 25% four times in five, though small ones can be far off."}, "notes": ["The gradients are for atoms at rest. Vzz is the tensor's principal value of largest size. A coupling is the size of eQVzz/h, for the isotope's tabulated quadrupole moment Q (Stone, IAEA, INDC(NDS)-0833, 2021). A site's number counts its element's sites in the structure's order."], "caution": "Some of these results are doubtful; see the notes after them.", "values": {"sites": {"Y": {"Vzz_1e21_V_per_m2": -1.11, "asymmetry": 0.45}, "Ga1": {"Vzz_1e21_V_per_m2": -0.96, "asymmetry": 0.8, "Vzz_axis": "at 66° to its shortest bond (to Ga)", "isotope": "69Ga", "quadrupole_coupling_size_MHz": 3.95, "highest_NQR_line_MHz": 2.18}, "Ga2": {"Vzz_1e21_V_per_m2": 7.39, "asymmetry": 0.7, "Vzz_axis": "at 36° to its shortest bond (to Ga)", "isotope": "69Ga", "quadrupole_coupling_size_MHz": 30.6, "highest_NQR_line_MHz": 16.5}}}, "structure": {"cell": {"a": 10.06, "b": 14.706, "c": 5.778}, "sites": [["Y", "16b", 0.0789, 0.1985, 0], ["Ga", "8a", 0, 0, 0.1799], ["Ga", "16b", 0.0708, 0.1205, 0.5029]], "relaxed_in": "r²SCAN", "starting_structure": "a calculated one from the Alexandria database"}, "ground_state": {"method": "r²SCAN", "program": "dft", "energy_above_hull_meV_per_atom": 66, "magnetic_order": "none"}, "notes_on_the_results": {"notes": ["By Löwdin's projections, Ga1's p orbital along the axis of Vzz holds 0.77 electrons, and the two across it 0.77 each on average; Ga2's p orbital along the axis of Vzz holds 0.63 electrons, and the two across it 0.86 each on average. These counts move charge from anions to cations, so they compare only between sites with like neighbours, and to about 0.03 electron. In our tests such counts followed large changes of a gradient, but not always those of about 10%.", "At Y, a coarser mesh of k-points may change the gradient by up to a quarter, or by 0.04 × 10²¹ V/m² where it is small.", "Where the asymmetry is near 1, Vzz's sign and axis say little.", "The remaining notes are on the crystal's structure and ground state.", "Another structure of this formula, one from Alexandria in space group Cmcm, lies 66 meV per atom below the crystal."]}, "run_times": {"this_property": ["r²SCAN single point with electric field gradients, 2 runs (10 atoms): 23 s (1,152 k-points) and 34 s (1,920 k-points) on 16 vCPUs (AMD EPYC).", "r²SCAN single point (10 atoms, 480 k-points): 47 s on 4 vCPUs (AMD EPYC).", "Together these used 18 vCPU-minutes."]}}